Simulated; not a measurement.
{"material": "amorphous SiO₂/largely crystalline HfO₂ with an oxide layer of 50% Nb and 50% Ti", "family": "dipole layers between amorphous silica and largely crystalline hafnia", "design": {"dopant": "Nb", "codopant": "Ti", "share": 50}, "added_cations_1e14_per_cm2": {"Nb": 3.63, "Ti": 3.63}, "method": "Learned potentials made this structure. NEP89 quenched the two films, and PET-MAD relaxed them, and then, with every mass set to 25 u, melted the middle of the stack at 5000 K, held it at 3200 K for 4.5 ps, cooled it to 1400 K in 9 ps and then to 100 K, and relaxed it. r²SCAN at 500 eV (PAW, Γ point, dipole correction) then relaxed it for up to 12 steps, towards 0.12 eV/Å. Atoms tagged 0 stayed where the potentials put them, and those tagged 2 moved as one body. The undoped stacks' and crystalline oxides' values were calculated beforehand in the DFT code, with the same PAW files. A threshold shift is the vacuum step of a blank, which is the same stack with a layer of HfO₂, less this stack's.", "check_against_measurements": "This method missed its check: for six elements, differences between mean shifts were 0.32 V off, where 0.25 was allowed and predicting no change gives 0.44. That supports a large change's direction, and not its size. The other quantities are unchecked. No measured shift was compared for Nb. Measured with Ti alone, in other stacks: about +0.25 V for 1 nm of its oxide (Maeng et al., Applied Physics Letters 96, 082905, 2010).", "limits": "There is no silicon channel, gate metal or fixed charge, and the layer was put at the interface by hand. The potentials have no explicit long-range electrostatics. PET-MAD's energies favour large dipoles more than r²SCAN's do, so it probably exaggerates differences between layers. The slab's free faces can set its gap. The melt's height is fixed by an assumed volume for each oxide, which the added thickness mostly repeats.", "note": "This is one small glass. Its step scatters from glass to glass by 0.6 to 1.2 V, depending on the layer, so only the mean of many is a prediction. A state's shares are as the DFT code divides it among the atoms, and another division would give other shares.", "zero_of_the_shifts": "The blank only adds HfO₂ to HfO₂, which should shift nothing, yet its vacuum step lies 0.26 ± 0.05 V from that of the stack with no layer, for an unknown cause. So the zero of these shifts is unsure by about that much, and those from the blank were mostly more negative than the measured ones. This layer's mean shift is negative from the blank and positive from the stack with no layer, so the calculation doesn't show which way it moves a threshold.", "threshold_shift_of_all_cells_V": {"mean": -0.101, "standard_error": 0.06, "cells": 127, "mean_from_the_stack_with_no_layer": 0.162}, "r2SCAN": {"vacuum_step_hafnia_less_silica_eV": -1.272, "slab_gap_eV": 2.722, "highest_filled_state_shares": {"Si": 0.0, "O": 0.95, "Hf": 0.04, "Ti": 0.0, "Nb": 0.0}, "lowest_empty_state_shares": {"Si": 0.0, "O": 0.23, "Hf": 0.01, "Ti": 0.63, "Nb": 0.13}, "threshold_shift_V": -0.201, "largest_force_left_eV_per_angstrom": 0.332, "dopants": {"Nb": {"effective_coordination_number": 4.45, "oxygen_bond_angstrom": 1.906, "share_of_its_oxygens_on_Si": 0.15, "share_of_its_oxygens_on_Hf": 0.75}, "Ti": {"effective_coordination_number": 4.41, "oxygen_bond_angstrom": 1.86, "share_of_its_oxygens_on_Si": 0.06, "share_of_its_oxygens_on_Hf": 0.69}}, "Si_O_Si_bridges": 44, "oxygens_on_one_Si": 8, "O_O_bonds": 0}, "structure_from_the_learned_potentials": {"cell_angstrom": [10.5, 10.5, 29.0], "elements": "Si Si O O O O O Si O O Si O O O Si O O O Si O O Si Si O O O O Si O O O O Si O Si O Si O Si O O O O O Si O Si Si Si O O Si Si O O O O O O Si O O O O O Si O Si Si O Si O O O O Hf O Hf Hf Hf O O O O O O Hf Hf Hf O O O Hf Hf Hf O O O O O Hf O O O O Hf Hf O O Hf O Hf O O O Hf Hf O O O Hf Hf O O Hf O Hf Hf O Hf O Hf O O O O O O O O O O O O O O O O O Ti Ti Ti Ti O O O O O Nb O O Nb Nb O O O O O O Nb", "tags": "00011101010000001100100100011011000111101101111110000000010110110001011022212212211211211212211211212222111122221212121212111122212211111111222211111111111111111111111111", "positions_angstrom": [[7.484, 8.54, 5.993], [7.099, 0.85, 5.982], [1.597, 6.34, 5.651], [5.509, 0.174, 11.538], [4.053, 3.775, 9.829], [8.209, 0.313, 11.253], [4.735, 9.194, 8.66], [1.818, 9.358, 11.355], [6.748, 2.186, 5.115], [7.436, 8.922, 14.812], [2.865, 2.581, 6.118], [6.34, 3.605, 7.226], [8.898, 7.745, 6.04], [1.711, 3.65, 5.681], [1.023, 4.974, 6.292], [5.766, 0.5, 6.882], [7.99, 8.286, 17.536], [8.16, 5.051, 11.817], [5.43, 6.338, 5.757], [4.28, 2.982, 5.478], [6.323, 2.466, 10.543], [6.027, 9.98, 8.132], [9.657, 0.68, 7.812], [5.136, 7.25, 18.588], [5.428, 6.012, 7.372], [2.886, 7.628, 7.608], [1.308, 4.886, 7.894], [4.115, 5.326, 13.014], [1.346, 6.379, 10.162], [9.919, 5.189, 6.101], [6.746, 0.318, 9.252], [0.145, 5.932, 12.469], [6.574, 5.019, 8.009], [10.076, 2.051, 8.606], [5.82, 3.424, 5.685], [1.521, 2.988, 9.973], [6.744, 0.877, 10.743], [2.753, 5.55, 12.193], [1.492, 6.466, 11.771], [6.456, 7.503, 5.327], [3.522, 1.268, 10.058], [9.957, 4.644, 9.518], [7.07, 8.876, 7.541], [1.646, 8.009, 12.224], [5.506, 3.881, 10.52], [6.4, 4.881, 9.601], [8.661, 3.535, 12.36], [3.996, 0.845, 11.576], [9.367, 9.831, 10.591], [3.097, 2.569, 7.718], [2.08, 8.963, 5.522], [1.762, 10.338, 6.352], [2.645, 7.499, 6.003], [8.332, 1.097, 7.002], [2.472, 10.2, 7.796], [7.482, 9.965, 5.182], [10.321, 6.966, 8.051], [2.466, 8.852, 9.966], [4.007, 6.961, 5.314], [0.492, 5.774, 8.961], [2.891, 10.294, 12.112], [2.395, 1.121, 5.597], [9.456, 10.054, 8.981], [5.277, 4.572, 12.028], [0.201, 0.15, 6.682], [9.241, 6.435, 6.93], [7.943, 5.784, 7.622], [10.394, 3.089, 9.816], [3.154, 8.936, 8.53], [0.371, 10.102, 11.184], [2.991, 2.641, 9.343], [5.884, 4.93, 5.029], [5.712, 4.222, 21.954], [5.715, 7.723, 21.948], [8.24, 0.729, 22.149], [9.623, 9.911, 17.714], [8.237, 7.727, 22.146], [4.456, 0.722, 23.532], [10.022, 2.182, 20.232], [9.706, 4.225, 23.544], [2.986, 7.719, 22.139], [6.856, 7.527, 12.691], [3.008, 10.394, 17.63], [0.465, 0.735, 21.95], [6.782, 4.537, 17.941], [9.687, 6.493, 19.182], [4.457, 4.22, 23.537], [4.516, 8.953, 17.841], [10.393, 5.342, 14.495], [5.746, 2.474, 23.912], [9.48, 0.866, 19.036], [0.461, 4.223, 21.961], [9.706, 7.726, 23.532], [7.834, 7.707, 19.515], [6.176, 4.214, 19.827], [3.306, 2.468, 23.966], [9.416, 8.932, 19.662], [4.333, 4.659, 19.622], [0.497, 9.477, 23.895], [0.807, 4.093, 15.813], [1.874, 9.473, 22.427], [0.464, 7.721, 21.95], [2.99, 0.726, 22.141], [3.307, 9.47, 23.953], [7.14, 5.933, 20.314], [5.994, 0.639, 19.798], [3.408, 6.03, 18.678], [3.011, 7.632, 17.18], [8.556, 5.981, 23.965], [9.709, 0.727, 23.535], [5.716, 0.733, 21.952], [1.87, 2.473, 22.44], [9.556, 3.783, 13.665], [5.745, 9.474, 23.899], [9.69, 3.597, 18.959], [7.122, 5.975, 22.437], [5.587, 2.815, 13.754], [8.237, 4.226, 22.158], [4.505, 1.948, 19.628], [3.307, 5.976, 23.963], [0.687, 7.972, 19.838], [7.124, 9.477, 22.436], [7.129, 2.404, 20.29], [6.991, 9.393, 20.281], [2.869, 0.857, 19.454], [9.368, 5.901, 16.291], [4.454, 7.72, 23.527], [1.869, 5.97, 22.44], [8.558, 9.476, 23.964], [10.297, 5.095, 17.953], [0.496, 5.977, 23.911], [7.122, 2.477, 22.442], [2.214, 9.641, 15.191], [5.142, 8.927, 15.775], [2.698, 2.195, 15.17], [1.762, 9.624, 20.276], [2.028, 6.457, 20.098], [9.998, 8.625, 15.794], [5.978, 0.003, 17.735], [1.513, 2.21, 20.251], [8.558, 2.475, 23.971], [5.745, 5.974, 23.904], [0.498, 2.472, 23.914], [2.986, 4.222, 22.154], [6.613, 6.583, 15.602], [8.31, 0.404, 16.468], [9.534, 2.802, 11.174], [6.44, 3.745, 15.349], [8.963, 6.849, 14.037], [2.118, 0.775, 16.24], [5.858, 7.751, 14.454], [5.953, 4.973, 16.447], [8.534, 7.606, 15.836], [9.041, 8.25, 10.989], [7.346, 2.719, 12.828], [5.858, 1.117, 14.825], [4.064, 4.265, 14.219], [1.41, 6.705, 14.969], [2.575, 3.674, 16.359], [0.731, 8.511, 17.861], [4.368, 9.882, 19.683], [6.672, 10.39, 15.9], [1.534, 8.179, 16.052], [0.477, 0.602, 16.749], [1.777, 5.071, 17.846], [4.155, 2.086, 12.553], [4.106, 4.85, 16.853], [2.449, 2.355, 17.64], [4.564, 6.763, 13.636], [8.462, 6.868, 12.216]]}, "structure_after_r2SCAN": {"cell_angstrom": [10.5, 10.5, 29.0], "elements": "Si Si O O O O O Si O O Si O O O Si O O O Si O O Si Si O O O O Si O O O O Si O Si O Si O Si O O O O O Si O Si Si Si O O Si Si O O O O O O Si O O O O O Si O Si Si O Si O O O O Hf O Hf Hf Hf O O O O O O Hf Hf Hf O O O Hf Hf Hf O O O O O Hf O O O O Hf Hf O O Hf O Hf O O O Hf Hf O O O Hf Hf O O Hf O Hf Hf O Hf O Hf O O O O O O O O O O O O O O O O O Ti Ti Ti Ti O O O O O Nb O O Nb Nb O O O O O O Nb", "tags": "00011101010000001100100100011011000111101101111110000000010110110001011022212212211211211212211211212222111122221212121212111122212211111111222211111111111111111111111111", "positions_angstrom": [[7.484, 8.54, 5.993], [7.099, 0.85, 5.982], [1.597, 6.34, 5.651], [5.551, 0.149, 11.532], [4.115, 3.742, 9.866], [8.25, 0.229, 11.24], [4.735, 9.194, 8.66], [1.842, 9.378, 11.346], [6.748, 2.186, 5.115], [8.023, 8.846, 14.78], [2.865, 2.581, 6.118], [6.34, 3.605, 7.226], [8.898, 7.745, 6.04], [1.711, 3.65, 5.681], [1.023, 4.974, 6.292], [5.766, 0.5, 6.882], [8.652, 8.316, 17.438], [8.349, 4.992, 11.865], [5.43, 6.338, 5.757], [4.28, 2.982, 5.478], [6.409, 2.438, 10.522], [6.027, 9.98, 8.132], [9.657, 0.68, 7.812], [5.668, 7.275, 18.504], [5.428, 6.012, 7.372], [2.886, 7.628, 7.608], [1.308, 4.886, 7.894], [4.373, 5.364, 13.032], [1.465, 6.376, 10.116], [9.919, 5.189, 6.101], [6.764, 0.299, 9.25], [0.497, 5.699, 12.426], [6.574, 5.019, 8.009], [10.076, 2.051, 8.606], [5.82, 3.424, 5.685], [1.576, 2.953, 9.965], [6.801, 0.848, 10.747], [3.135, 5.809, 12.104], [1.717, 6.476, 11.713], [6.456, 7.503, 5.327], [3.59, 1.231, 9.997], [10.024, 4.641, 9.565], [7.07, 8.876, 7.541], [1.634, 8.022, 12.207], [5.585, 3.844, 10.541], [6.437, 4.863, 9.599], [8.766, 3.452, 12.421], [4.05, 0.841, 11.521], [9.424, 9.783, 10.567], [3.097, 2.569, 7.718], [2.08, 8.963, 5.522], [1.762, 10.338, 6.352], [2.645, 7.499, 6.003], [8.332, 1.097, 7.002], [2.472, 10.2, 7.796], [7.482, 9.965, 5.182], [10.321, 6.966, 8.051], [2.498, 8.843, 9.975], [4.007, 6.961, 5.314], [0.524, 5.783, 8.968], [2.912, 10.333, 12.085], [2.395, 1.121, 5.597], [9.475, 10.032, 8.959], [5.446, 4.538, 12.052], [0.201, 0.15, 6.682], [9.241, 6.435, 6.93], [7.943, 5.784, 7.622], [10.449, 3.069, 9.83], [3.154, 8.936, 8.53], [0.413, 10.133, 11.152], [3.049, 2.627, 9.34], [5.884, 4.93, 5.029], [6.454, 4.437, 21.808], [6.456, 7.938, 21.802], [8.981, 0.944, 22.002], [10.407, 10.003, 17.412], [8.978, 7.942, 21.999], [5.197, 0.937, 23.386], [10.835, 2.187, 20.082], [10.447, 4.44, 23.398], [3.727, 7.934, 21.993], [7.212, 7.475, 12.73], [3.579, 10.356, 17.448], [1.207, 0.95, 21.804], [7.474, 4.492, 17.786], [10.353, 6.699, 19.248], [5.199, 4.435, 23.391], [5.118, 8.99, 17.781], [10.821, 5.146, 14.429], [6.487, 2.689, 23.765], [10.826, 1.013, 18.647], [1.203, 4.438, 21.814], [10.447, 7.941, 23.386], [8.567, 7.929, 19.443], [6.888, 4.396, 19.696], [4.048, 2.683, 23.82], [10.143, 9.198, 19.447], [5.022, 4.756, 19.502], [1.239, 9.692, 23.748], [1.559, 3.834, 15.334], [2.616, 9.688, 22.281], [1.205, 7.936, 21.804], [3.731, 0.94, 21.995], [4.048, 9.685, 23.806], [7.836, 6.132, 20.153], [6.588, 0.797, 19.655], [3.997, 6.024, 18.51], [3.633, 7.599, 17.008], [9.298, 6.196, 23.819], [10.451, 0.941, 23.389], [6.458, 0.948, 21.806], [2.612, 2.688, 22.294], [9.673, 3.72, 13.733], [6.487, 9.688, 23.753], [10.295, 3.723, 19.021], [7.863, 6.19, 22.291], [5.64, 2.636, 13.814], [8.979, 4.441, 22.011], [5.133, 2.085, 19.298], [4.049, 6.19, 23.817], [1.386, 8.187, 19.708], [7.866, 9.692, 22.29], [7.764, 2.548, 20.137], [7.719, 9.63, 20.146], [3.48, 1.043, 19.176], [10.013, 5.817, 16.292], [5.196, 7.935, 23.381], [2.611, 6.185, 22.293], [9.3, 9.691, 23.817], [10.88, 5.255, 18.065], [1.238, 6.192, 23.765], [7.863, 2.691, 22.296], [2.978, 9.46, 14.964], [5.751, 8.914, 15.756], [3.948, 2.035, 15.182], [2.446, 9.828, 20.128], [2.652, 6.578, 19.916], [10.624, 8.574, 15.628], [6.618, 0.009, 17.634], [2.291, 2.446, 20.125], [9.3, 2.69, 23.825], [6.487, 6.189, 23.758], [1.239, 2.687, 23.768], [3.728, 4.436, 22.008], [7.202, 6.541, 15.595], [8.949, 0.461, 16.354], [9.643, 2.749, 11.211], [6.629, 3.71, 15.193], [9.407, 6.74, 13.996], [2.904, 0.62, 15.924], [6.353, 7.68, 14.475], [6.515, 4.951, 16.378], [9.145, 7.571, 15.762], [9.216, 8.18, 10.948], [7.432, 2.644, 12.804], [6.429, 0.956, 14.681], [4.11, 4.262, 14.188], [1.887, 6.572, 14.843], [3.21, 3.673, 16.129], [1.401, 8.513, 17.674], [4.98, 10.042, 19.55], [7.31, 10.356, 15.814], [2.167, 8.065, 15.856], [1.191, 0.551, 16.197], [2.305, 5.051, 17.599], [4.237, 2.115, 12.448], [4.68, 4.873, 16.769], [2.967, 2.338, 17.406], [4.991, 6.669, 13.798], [8.788, 6.772, 12.215]]}, "run_times": ["melt and quench of 2 cells with the learned potential PET-MAD, 64 runs (170 atoms): 3,146 to 6,176 s each on 4 vCPUs (AMD EPYC, Intel Xeon).", "r²SCAN relaxation, 128 runs (170 atoms): 121 to 944 s each on 16 vCPUs (AMD EPYC, Intel Xeon).", "HSE06 single point, 4 runs (170 atoms): 525 to 1,645 s each on 16 vCPUs (AMD EPYC, Intel Xeon)."]}